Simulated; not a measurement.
{"formula": "BaMgZn2Br8", "space_group": "P-3", "property": "effective masses", "method": {"name": "r²SCAN+rVV10 without spin–orbit coupling or phonons, as the bare bands' conductivity masses, averaged over each edge's carriers at 300 K", "program": "The DFT code and BoltzTraP2 26.3.1", "known_error": "In our tests against HSE06 with spin–orbit coupling, r²SCAN's mean masses were 8% off for the electrons of 12 semiconductors and 13% off for the holes of nine, which were mostly too light."}, "notes": ["A carrier's mass is the harmonic mean over directions.", "The distance to the next band is the least at one k-point, among the states within 0.1 eV of the edge.", "Coordinates of k are in the reciprocal axes of the conventional cell.", "The remaining notes are on the crystal's structure and ground state.", "The gap of a halide in r²SCAN+rVV10 is typically 25 to 35% too narrow, by our tests."], "caution": "Some of these results are doubtful; see the notes after them.", "structure": {"cell": {"a": 6.546, "c": 9.207}, "sites": [["Ba", "1a", 0, 0, 0], ["Mg", "1b", 0, 0, 0.5], ["Zn", "2d", "1/3", "2/3", 0.2622], ["Br", "2d", "1/3", "2/3", 0.0017], ["Br", "6g", 0.0197, 0.3278, 0.6762]], "relaxed_in": "r²SCAN+rVV10", "starting_structure": "a calculated one from the Alexandria database"}, "values": {"electron_mass_mₑ": 0.32, "electron_masses_by_direction_mₑ": {"in the ab plane": 0.31, "along c": 0.34}, "electron_density_of_states_mass_mₑ": 0.31, "effective_density_of_conduction_states_at_300_K_per_cm3": 4.3e+18, "conduction_bottom_at": "Γ", "distance_to_the_next_conduction_band_eV": 0.87, "hole_mass_mₑ": 2.2, "hole_masses_by_direction_mₑ": {"in the ab plane": 1.8, "along c": 4.1}, "hole_density_of_states_mass_mₑ": 5.4, "effective_density_of_valence_states_at_300_K_per_cm3": 3.2e+20, "valence_top_at": "near k = (0.33, 0.33, 0.43)", "distance_to_the_next_valence_band_eV": 0.0}, "ground_state": {"method": "r²SCAN+rVV10", "program": "dft", "energy_above_hull_meV_per_atom": 44, "magnetic_order": "none"}, "notes_on_the_results": {"notes": ["With spin–orbit coupling the valence top is at Γ, so the holes' masses may differ from these."]}, "run_times": {"this_property": ["r²SCAN+rVV10 single point with band energies, 6 runs (12 atoms, 24 k-points): from 7 s (bands at 38 k-points) to 18 s (bands at 320 k-points) on 16 vCPUs (Intel Xeon), summing to 84 s.", "r²SCAN+rVV10 single point with band energies (12 atoms, 24 k-points, bands at 1 k-point): 7 s on 4 vCPUs (Intel Xeon).", "BoltzTraP2, band interpolation and Boltzmann transport (12 atoms, 8 bands, 789 irreducible k-points): 22 s on 4 vCPUs (Intel Xeon).", "Together these used 24 vCPU-minutes."]}}